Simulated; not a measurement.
{"material": "amorphous SiO₂/largely crystalline HfO₂ with an oxide layer of 75% Be and 25% Ge", "family": "dipole layers between amorphous silica and largely crystalline hafnia", "design": {"dopant": "Be", "codopant": "Ge", "share": 25}, "added_cations_1e14_per_cm2": {"Be": 5.44, "Ge": 1.81}, "method": "Learned potentials made this structure. NEP89 quenched the two films, and PET-MAD relaxed them, and then, with every mass set to 25 u, melted the middle of the stack at 5000 K, held it at 3200 K for 4.5 ps, cooled it to 1400 K in 9 ps and then to 100 K, and relaxed it. r²SCAN at 500 eV (PAW, Γ point, dipole correction) then relaxed it for up to 12 steps, towards 0.12 eV/Å. Atoms tagged 0 stayed where the potentials put them, and those tagged 2 moved as one body. The undoped stacks' and crystalline oxides' values were calculated beforehand in the DFT code, with the same PAW files. A threshold shift is the vacuum step of a blank, which is the same stack with a layer of HfO₂, less this stack's.", "check_against_measurements": "This method missed its check: for six elements, differences between mean shifts were 0.32 V off, where 0.25 was allowed and predicting no change gives 0.44. That supports a large change's direction, and not its size. The other quantities are unchecked. No measured shift was compared for Be. No measured shift was compared for Ge.", "limits": "There is no silicon channel, gate metal or fixed charge, and the layer was put at the interface by hand. The potentials have no explicit long-range electrostatics. PET-MAD's energies favour large dipoles more than r²SCAN's do, so it probably exaggerates differences between layers. The slab's free faces can set its gap. The melt's height is fixed by an assumed volume for each oxide, which the added thickness mostly repeats.", "note": "This is one small glass. Its step scatters from glass to glass by 0.6 to 1.2 V, depending on the layer, so only the mean of many is a prediction. A state's shares are as the DFT code divides it among the atoms, and another division would give other shares.", "zero_of_the_shifts": "The blank only adds HfO₂ to HfO₂, which should shift nothing, yet its vacuum step lies 0.26 ± 0.05 V from that of the stack with no layer, for an unknown cause. So the zero of these shifts is unsure by about that much, and those from the blank were mostly more negative than the measured ones.", "threshold_shift_of_all_cells_V": {"mean": 0.095, "standard_error": 0.079, "cells": 124, "mean_from_the_stack_with_no_layer": 0.355}, "r2SCAN": {"vacuum_step_hafnia_less_silica_eV": -2.539, "slab_gap_eV": 3.04, "highest_filled_state_shares": {"Si": 0.03, "O": 0.94, "Hf": 0.0, "Ge": 0.0, "Be": 0.02}, "lowest_empty_state_shares": {"Si": 0.0, "O": 0.4, "Hf": 0.6, "Ge": 0.0, "Be": 0.0}, "threshold_shift_V": 1.066, "largest_force_left_eV_per_angstrom": 0.249, "dopants": {"Be": {"effective_coordination_number": 3.38, "oxygen_bond_angstrom": 1.6, "share_of_its_oxygens_on_Si": 0.18, "share_of_its_oxygens_on_Hf": 0.76}, "Ge": {"effective_coordination_number": 3.75, "oxygen_bond_angstrom": 1.738, "share_of_its_oxygens_on_Si": 0.5, "share_of_its_oxygens_on_Hf": 0.38}}, "Si_O_Si_bridges": 42, "oxygens_on_one_Si": 12, "O_O_bonds": 0}, "structure_from_the_learned_potentials": {"cell_angstrom": [10.5, 10.5, 28.0], "elements": "Si Si O O O O O Si O O Si O O O Si O O O Si O O Si Si O O O O Si O O O O Si O Si O Si O Si O O O O O Si O Si Si Si O O Si Si O O O O O O Si O O O O O Si O Si Si O Si O O O O Hf O Hf Hf Hf O O O O O O Hf Hf Hf O O O Hf Hf Hf O O O O O Hf O O O O Hf Hf O O Hf O Hf O O O Hf Hf O O O Hf Hf O O Hf O Hf Hf O Hf O Hf O O O O O O O O O O O O O Ge O Be Ge O Be Be O O O Be Be O O Be O O", "tags": "000111010100000011001001000110110001111011011111100000000101101100010110222122122112112112122112112122221111222212121212121111222122111111112222111111111111111111", "positions_angstrom": [[7.484, 8.54, 6.226], [7.099, 0.85, 6.215], [1.597, 6.34, 5.884], [5.692, 1.193, 12.22], [2.46, 6.563, 12.884], [7.671, 8.158, 10.351], [4.735, 9.194, 8.893], [2.087, 9.752, 11.365], [6.748, 2.186, 5.348], [9.934, 2.24, 11.364], [2.865, 2.581, 6.351], [6.34, 3.605, 7.459], [8.898, 7.745, 6.273], [1.711, 3.65, 5.914], [1.023, 4.974, 6.525], [5.766, 0.5, 7.114], [1.925, 4.13, 12.76], [5.786, 8.882, 11.958], [5.43, 6.338, 5.99], [4.28, 2.982, 5.711], [5.452, 4.7, 12.253], [6.027, 9.98, 8.365], [9.657, 0.68, 8.045], [9.951, 4.454, 9.788], [5.428, 6.012, 7.605], [2.886, 7.628, 7.841], [1.308, 4.886, 8.127], [1.272, 5.593, 12.341], [1.154, 6.008, 10.725], [9.919, 5.189, 6.334], [6.831, 0.102, 9.617], [3.8, 8.63, 17.334], [6.574, 5.019, 8.242], [10.076, 2.051, 8.839], [5.82, 3.424, 5.918], [1.692, 2.992, 10.135], [8.095, 9.65, 10.089], [2.128, 6.034, 19.057], [2.648, 7.907, 13.732], [6.456, 7.503, 5.56], [4.312, 2.361, 10.327], [4.051, 7.999, 14.551], [7.07, 8.876, 7.774], [2.522, 9.18, 12.787], [5.15, 5.219, 10.701], [6.424, 4.695, 9.796], [0.59, 7.058, 15.751], [4.173, 1.43, 11.628], [9.814, 0.797, 12.098], [3.097, 2.569, 7.95], [2.08, 8.963, 5.755], [1.762, 10.338, 6.585], [2.645, 7.499, 6.236], [8.332, 1.097, 7.235], [2.472, 10.2, 8.029], [7.482, 9.965, 5.414], [10.321, 6.966, 8.284], [2.257, 8.714, 10.123], [4.007, 6.961, 5.547], [0.437, 5.689, 9.288], [3.285, 0.254, 10.989], [2.395, 1.121, 5.83], [9.378, 10.03, 9.175], [3.778, 4.682, 9.898], [0.201, 0.15, 6.914], [9.241, 6.435, 7.163], [7.943, 5.784, 7.854], [0.064, 2.963, 10.048], [3.154, 8.936, 8.762], [0.576, 10.386, 11.585], [3.185, 3.2, 9.49], [5.884, 4.93, 5.262], [5.561, 4.227, 20.722], [5.564, 7.727, 20.715], [8.089, 0.734, 20.916], [5.557, 4.322, 18.559], [8.086, 7.732, 20.913], [4.305, 0.727, 22.299], [0.54, 2.21, 16.677], [9.554, 4.229, 22.311], [2.835, 7.724, 20.906], [6.538, 9.663, 19.126], [7.215, 5.606, 18.853], [0.314, 0.74, 20.718], [8.626, 8.423, 17.994], [3.546, 3.826, 18.031], [4.306, 4.225, 22.304], [6.262, 4.374, 14.025], [10.378, 7.92, 18.692], [5.595, 2.479, 22.679], [6.424, 7.971, 16.821], [0.31, 4.227, 20.728], [9.555, 7.73, 22.3], [7.898, 6.581, 17.045], [7.268, 1.873, 17.296], [3.155, 2.473, 22.733], [7.105, 10.376, 16.73], [5.277, 1.346, 18.07], [0.346, 9.482, 22.662], [9.256, 2.188, 17.793], [1.723, 9.478, 21.195], [0.313, 7.726, 20.717], [2.839, 0.73, 20.908], [3.156, 9.475, 22.72], [5.918, 3.388, 16.785], [5.122, 9.1, 15.752], [3.965, 2.282, 16.696], [0.507, 0.221, 16.444], [8.405, 5.985, 22.732], [9.558, 0.731, 22.302], [5.566, 0.737, 20.72], [1.719, 2.477, 21.208], [1.058, 7.863, 17.102], [5.594, 9.478, 22.666], [2.246, 2.657, 15.445], [6.971, 5.98, 21.204], [9.25, 4.122, 18.667], [8.086, 4.23, 20.925], [8.64, 4.603, 16.838], [3.156, 5.98, 22.73], [2.182, 10.044, 17.169], [6.973, 9.482, 21.203], [0.852, 5.49, 15.611], [6.639, 9.961, 14.29], [3.595, 7.434, 18.878], [4.453, 3.564, 14.727], [4.304, 7.724, 22.294], [1.718, 5.974, 21.207], [8.408, 9.481, 22.731], [9.425, 4.958, 14.76], [0.345, 5.982, 22.678], [6.971, 2.481, 21.209], [7.189, 2.923, 19.104], [1.734, 9.219, 19.066], [0.788, 3.749, 18.122], [9.76, 6.108, 18.579], [4.799, 6.126, 18.326], [8.068, 3.657, 13.707], [7.192, 5.769, 15.076], [7.723, 1.765, 15.341], [8.407, 2.48, 22.738], [5.594, 5.979, 22.671], [0.347, 2.477, 22.681], [2.835, 4.226, 20.922], [8.35, 10.408, 11.625], [6.576, 10.23, 12.545], [3.908, 0.251, 15.945], [7.21, 9.162, 17.785], [2.889, 3.236, 13.896], [3.288, 1.876, 12.9], [6.237, 7.844, 10.925], [2.138, 4.54, 18.339], [10.327, 5.63, 13.06], [9.432, 7.034, 15.673], [9.426, 1.012, 13.606], [7.494, 0.269, 15.279], [8.858, 2.303, 14.342], [1.359, 8.032, 14.709], [2.376, 1.432, 17.753], [5.629, 0.38, 19.179], [5.193, 6.796, 10.669], [10.078, 3.066, 15.12]]}, "structure_after_r2SCAN": {"cell_angstrom": [10.5, 10.5, 28.0], "elements": "Si Si O O O O O Si O O Si O O O Si O O O Si O O Si Si O O O O Si O O O O Si O Si O Si O Si O O O O O Si O Si Si Si O O Si Si O O O O O O Si O O O O O Si O Si Si O Si O O O O Hf O Hf Hf Hf O O O O O O Hf Hf Hf O O O Hf Hf Hf O O O O O Hf O O O O Hf Hf O O Hf O Hf O O O Hf Hf O O O Hf Hf O O Hf O Hf Hf O Hf O Hf O O O O O O O O O O O O O Ge O Be Ge O Be Be O O O Be Be O O Be O O", "tags": "000111010100000011001001000110110001111011011111100000000101101100010110222122122112112112122112112122221111222212121212121111222122111111112222111111111111111111", "positions_angstrom": [[7.484, 8.54, 6.226], [7.099, 0.85, 6.215], [1.597, 6.34, 5.884], [5.617, 1.178, 11.97], [2.728, 6.851, 12.631], [7.763, 8.137, 10.383], [4.735, 9.194, 8.893], [2.097, 9.921, 11.296], [6.748, 2.186, 5.348], [10.009, 2.256, 11.381], [2.865, 2.581, 6.351], [6.34, 3.605, 7.459], [8.898, 7.745, 6.273], [1.711, 3.65, 5.914], [1.023, 4.974, 6.525], [5.766, 0.5, 7.114], [2.042, 4.432, 12.554], [5.912, 8.831, 12.062], [5.43, 6.338, 5.99], [4.28, 2.982, 5.711], [5.503, 4.694, 12.249], [6.027, 9.98, 8.365], [9.657, 0.68, 8.045], [10.012, 4.495, 9.844], [5.428, 6.012, 7.605], [2.886, 7.628, 7.841], [1.308, 4.886, 8.127], [1.475, 5.918, 12.154], [1.281, 6.194, 10.553], [9.919, 5.189, 6.334], [6.858, 0.054, 9.629], [4.114, 9.287, 17.162], [6.574, 5.019, 8.242], [10.076, 2.051, 8.839], [5.82, 3.424, 5.918], [1.729, 3.044, 10.104], [8.15, 9.621, 10.064], [2.287, 6.531, 18.685], [2.867, 8.182, 13.511], [6.456, 7.503, 5.56], [4.415, 2.489, 10.171], [4.154, 8.258, 14.499], [7.07, 8.876, 7.774], [2.882, 9.512, 12.631], [5.197, 5.24, 10.714], [6.443, 4.694, 9.791], [0.803, 7.406, 15.431], [4.13, 1.554, 11.428], [9.781, 0.839, 12.119], [3.097, 2.569, 7.95], [2.08, 8.963, 5.755], [1.762, 10.338, 6.585], [2.645, 7.499, 6.236], [8.332, 1.097, 7.235], [2.472, 10.2, 8.029], [7.482, 9.965, 5.414], [10.321, 6.966, 8.284], [2.267, 8.786, 10.144], [4.007, 6.961, 5.547], [0.455, 5.725, 9.255], [3.078, 0.55, 10.73], [2.395, 1.121, 5.83], [9.42, 10.014, 9.16], [3.786, 4.78, 9.893], [0.201, 0.15, 6.914], [9.241, 6.435, 7.163], [7.943, 5.784, 7.854], [0.108, 2.984, 10.035], [3.154, 8.936, 8.762], [0.56, 10.386, 11.732], [3.204, 3.304, 9.431], [5.884, 4.93, 5.262], [5.71, 4.764, 20.31], [5.713, 8.264, 20.304], [8.238, 1.27, 20.504], [5.704, 4.882, 18.152], [8.235, 8.269, 20.501], [4.454, 1.264, 21.888], [0.702, 2.623, 16.392], [9.704, 4.766, 21.9], [2.984, 8.261, 20.495], [6.858, 10.246, 18.691], [7.278, 6.233, 18.542], [0.463, 1.277, 20.306], [8.92, 8.923, 17.617], [3.729, 4.29, 17.721], [4.455, 4.762, 21.893], [6.528, 4.47, 13.996], [10.65, 8.378, 18.27], [5.744, 3.016, 22.267], [6.743, 8.613, 16.432], [0.46, 4.764, 20.316], [9.704, 8.267, 21.888], [8.093, 7.084, 16.75], [7.516, 2.481, 16.869], [3.304, 3.01, 22.322], [7.806, 11.067, 16.322], [5.567, 1.804, 17.566], [0.496, 10.019, 22.25], [9.46, 2.672, 17.521], [1.872, 10.015, 20.783], [0.462, 8.263, 20.306], [2.988, 1.267, 20.497], [3.305, 10.012, 22.308], [6.076, 4.016, 16.389], [5.273, 9.544, 15.432], [4.134, 2.737, 16.348], [0.693, 0.661, 16.094], [8.554, 6.522, 22.321], [9.707, 1.268, 21.891], [5.715, 1.274, 20.308], [1.868, 3.014, 20.796], [1.381, 8.265, 16.71], [5.744, 10.015, 22.255], [2.329, 3.053, 15.169], [7.12, 6.517, 20.793], [9.52, 4.589, 18.378], [8.236, 4.767, 20.513], [8.797, 5.026, 16.596], [3.306, 6.517, 22.319], [2.391, 10.534, 16.796], [7.123, 10.019, 20.792], [1.045, 5.83, 15.396], [6.747, 10.418, 14.116], [3.807, 7.94, 18.51], [4.552, 3.767, 14.513], [4.453, 8.262, 21.883], [1.868, 6.511, 20.795], [8.557, 10.018, 22.319], [9.584, 5.371, 14.48], [0.494, 6.519, 22.267], [7.12, 3.018, 20.798], [7.302, 3.448, 18.715], [1.89, 9.714, 18.681], [1.01, 4.19, 17.841], [9.914, 6.586, 18.225], [4.911, 6.657, 17.754], [8.378, 4.165, 13.253], [7.42, 6.07, 14.824], [7.449, 2.529, 14.79], [8.556, 3.017, 22.327], [5.744, 6.516, 22.26], [0.496, 3.014, 22.27], [2.984, 4.763, 20.51], [8.383, 10.458, 11.582], [6.592, 10.324, 12.375], [4.029, 0.702, 15.556], [7.619, 9.81, 17.323], [3.035, 3.515, 13.616], [3.303, 2.082, 12.704], [6.339, 7.821, 10.98], [2.333, 5.028, 17.988], [10.554, 6.102, 12.882], [9.648, 7.427, 15.4], [9.205, 1.207, 13.592], [7.846, 0.886, 14.741], [8.914, 2.817, 13.971], [1.457, 8.329, 14.289], [2.561, 1.875, 17.454], [5.889, 0.902, 18.742], [5.279, 6.818, 10.683], [10.118, 3.396, 14.851]]}, "run_times": ["melt and quench of 2 cells with the learned potential PET-MAD, 64 runs (162 atoms): 2,275 to 5,627 s each on 4 vCPUs (AMD EPYC, Intel Xeon).", "r²SCAN relaxation, 128 runs (162 atoms): 109 to 960 s each on 16 vCPUs (AMD EPYC, Intel Xeon).", "HSE06 single point, 4 runs (162 atoms): 334 to 816 s each on 16 vCPUs (AMD EPYC, Intel Xeon)."]}